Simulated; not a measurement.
{"formula": "MgCdSe2", "space_group": "R3m", "property": "band gap under pressure", "method": {"name": "r²SCAN+rVV10, from cells of slightly less and more volume with the shape and atoms relaxed, at 0 K", "program": "dft", "known_error": "In our tests of r²SCAN on nine mostly stiff crystals without moments, the gap's dE/d ln V was on average 1.0 eV from the measured one and its dE/dP 7 meV per GPa, though a soft crystal's error per GPa can be many times that."}, "notes": ["The remaining notes are on the crystal's structure and ground state.", "The gap in r²SCAN+rVV10 is typically 20 to 30% too narrow, by our tests."], "structure": {"cell": {"a": 4.256, "c": 20.802}, "sites": [["Mg", "3a", 0, 0, 0], ["Cd", "3a", 0, 0, 0.4979], ["Se", "3a", 0, 0, 0.3709], ["Se", "3a", 0, 0, 0.8768]], "relaxed_in": "r²SCAN+rVV10", "starting_structure": "a calculated one from the Alexandria database"}, "values": {"gap_slope_with_pressure_meV_per_GPa": 54.2, "gap_slope_with_log_volume_eV": -2.82, "least_direct_gap_slope_with_log_volume_eV": -2.82, "hydrostatic_bulk_modulus_GPa": 52.1}, "ground_state": {"method": "r²SCAN+rVV10", "program": "dft", "energy_above_hull_meV_per_atom": 15, "band_gap_eV": 1.85, "magnetic_order": "none"}, "notes_on_the_results": {"notes": ["With 2% less and more volume (steps of 0.02 in ln V), and the shape and atoms relaxed, the pressure changes by +1.09 and −1.00 GPa, which is a bulk modulus of 52.1 GPa. Each 1% of volume changes a by 0.33% and c by 0.33%.", "The r²SCAN+rVV10 gap changes by +56 meV when squeezed and by −56 meV when stretched, so dE/d ln V is −2.82 eV and dE/dP is 54.2 meV per GPa.", "The gap stays direct, so the least direct gap has nearly the same slope."]}, "run_times": {"this_property": ["r²SCAN+rVV10 relaxation in a fixed cell, 5 runs (4 atoms, 392 k-points): from 13 s (2 steps) to 22 s (4 steps) on 4 vCPUs (AMD EPYC), summing to 86 s.", "r²SCAN+rVV10 single point with band energies, 3 runs (4 atoms, 108 k-points, bands at 39 k-points): 7 to 9 s each on 4 vCPUs (AMD EPYC), summing to 23 s.", "Together these used 7.3 vCPU-minutes."]}}